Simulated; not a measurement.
{"material": "amorphous Mg₀.₅Ta₀.₅O₁.₀₇N₀.₄₆ on GaN", "family": "amorphous insulators on GaN and silicon carbide", "design": {"channel": "GaN", "host": "Ta", "guest": "Mg", "share": 0.5, "nitrogen": 0.3}, "what": "one cell of amorphous Mg₀.₅Ta₀.₅O₁.₀₇N₀.₄₆", "formula": "Mg22Ta22N20O47", "method": "Quenched from the melt with the learned potential PET-MAD, which also gave the vibrations, and relaxed with its cell in r²SCAN (our DFT code). The gap with vibrations is from one snapshot, so its difference from the gap at rest is noisy. A gap is at Γ. It passes over one filled level for every 20 anions, and up to as many empty ones that are spread over fewer than ten atoms. The optical permittivity is from r²SCAN in VASP.", "check_against_measurements": {"summary": "Barriers for holes were compared with 18 photoemission values from three groups, mostly of simple oxides on GaN. A change of insulator within one group's values was 0.63 eV off, against 1.03 eV for predicting no change, but among the metal oxides alone it was hardly better than predicting no change. Barriers for electrons failed the same check (1.6 eV off, no better than no change), and oxynitrides, the interface's own dipole and the other properties are unchecked.", "properties": {"barrier for holes": {"bar": "missed, with an error in a change of 0.63 eV, where 0.5 was allowed and predicting no change gives 1.03", "least_change_taken_as_resolved": "0.65 eV"}}, "failed": {"barrier for electrons": "an error in a change of 1.63 eV, against a bar of 0.50 and 1.60 for predicting no change"}}, "known_limit": "Against 12 measured cases on GaN and SiC, ten of this method's conduction edges were within about 0.8 eV, as often high as low. MgO's was about 3 eV too low, and that of an oxide of Al and Ti 1.5 eV too high. So a change in the barrier for electrons between insulators was no better than predicting none.", "caveats": ["By our own rule, a cell is partly crystallised if its cations' strongest Bragg peak is over half a perfect crystal's. Glassy ones have 0.15 to 0.4 of it, and some lie between.", "The hybrid's gaps of these glasses can miss those of real films by about 2 eV either way. Silica's is 9.9 eV against a measured 8.9 (Afanas'ev and Stesmans, 2000), and MgO's barriers on GaN are 2.3 eV for holes and 0.1 for electrons, against a measured 1.2 and 2.8 (Supardan and colleagues, 2019)."], "quench_ps": 14.1, "partly_crystallised": false, "density_g_cm3": 6.44, "optical_permittivity_zz": 4.698, "gap_ev": {"r2scan": 3.198, "hse06": 4.057, "dielectric_dependent_pbe0": 4.506, "dielectric_dependent_pbe0_with_vibrations": 4.506}, "cations": {"Mg": {"anions_around": 4.682, "median_bond_angstrom": 2.063}, "Ta": {"anions_around": 5.455, "median_bond_angstrom": 1.99}}, "largest_force_left_ev_angstrom": 0.036, "structure_from_learned_potential": {"lattice_angstrom": [[11.328, 0.0, 0.0], [0.0, 11.328, 0.0], [0.0, 0.0, 11.328]], "sites_fractional": [["Ta", 0.6296, 0.7576, 0.3527], ["O", 0.6113, 0.0624, 0.1431], ["O", 0.8386, 0.0161, 0.5143], ["Ta", 0.9347, 0.7463, 0.3829], ["Mg", 0.2332, 0.4072, 0.4506], ["Ta", 0.1772, 0.9071, 0.7018], ["O", 0.3952, 0.1038, 0.8371], ["Mg", 0.9177, 0.0627, 0.3592], ["Mg", 0.3792, 0.2908, 0.2168], ["O", 0.1128, 0.7464, 0.4306], ["Mg", 0.6965, 0.2988, 0.407], ["O", 0.1849, 0.5105, 0.305], ["Ta", 0.544, 0.3954, 0.7705], ["Mg", 0.3089, 0.2357, 0.7484], ["Mg", 0.9315, 0.038, 0.6712], ["Mg", 0.7895, 0.2644, 0.7989], ["O", 0.8804, 0.967, 0.0655], ["Ta", 0.3307, 0.5961, 0.2868], ["Mg", 0.796, 0.9416, 0.8993], ["O", 0.6352, 0.6809, 0.5256], ["O", 0.5056, 0.3129, 0.1016], ["O", 0.9707, 0.5823, 0.3525], ["N", 0.392, 0.3824, 0.8785], ["Ta", 0.1545, 0.1373, 0.1656], ["O", 0.9756, 0.727, 0.1866], ["O", 0.5249, 0.7443, 0.8621], ["Mg", 0.2749, 0.0127, 0.9245], ["N", 0.5068, 0.6415, 0.3359], ["O", 0.0979, 0.4878, 0.5425], ["N", 0.1675, 0.0741, 0.7751], ["O", 0.2122, 0.5971, 0.7412], ["O", 0.5954, 0.5121, 0.9433], ["N", 0.4802, 0.2746, 0.6696], ["Ta", 0.3115, 0.9095, 0.1828], ["Ta", 0.5559, 0.1233, 0.7976], ["Ta", 0.4326, 0.2177, 0.5092], ["O", 0.9313, 0.3458, 0.8635], ["O", 0.2478, 0.8474, 0.849], ["N", 0.4103, 0.9047, 0.0381], ["O", 0.8974, 0.1102, 0.8457], ["Mg", 0.1498, 0.4523, 0.1467], ["O", 0.9902, 0.9061, 0.3441], ["O", 0.3193, 0.9145, 0.3568], ["N", 0.5102, 0.5568, 0.6795], ["Ta", 0.2432, 0.4863, 0.8595], ["Ta", 0.9569, 0.4852, 0.9583], ["O", 0.2994, 0.739, 0.2005], ["O", 0.8064, 0.9006, 0.7238], ["Ta", 0.1604, 0.9105, 0.4363], ["O", 0.7008, 0.8186, 0.9985], ["Mg", 0.3705, 0.7578, 0.9333], ["N", 0.1237, 0.5323, 0.9757], ["O", 0.6212, 0.9211, 0.4331], ["Mg", 0.9174, 0.1278, 0.0259], ["N", 0.7776, 0.711, 0.3047], ["O", 0.5744, 0.8466, 0.2148], ["Ta", 0.5053, 0.5562, 0.4921], ["N", 0.6169, 0.256, 0.8735], ["O", 0.0503, 0.8034, 0.7144], ["N", 0.3382, 0.5558, 0.4724], ["O", 0.1409, 0.0836, 0.3649], ["N", 0.9685, 0.4125, 0.1243], ["N", 0.8246, 0.4039, 0.3291], ["Mg", 0.1994, 0.6436, 0.5609], ["N", 0.1542, 0.9387, 0.1295], ["N", 0.1619, 0.3398, 0.8011], ["O", 0.9625, 0.5801, 0.8019], ["O", 0.7846, 0.1673, 0.3203], ["O", 0.3984, 0.0649, 0.5403], ["Mg", 0.7301, 0.5263, 0.6142], ["Ta", 0.7047, 0.9593, 0.5948], ["Mg", 0.8906, 0.7344, 0.708], ["Ta", 0.9607, 0.4423, 0.4401], ["N", 0.3745, 0.4894, 0.1702], ["O", 0.5504, 0.8636, 0.6416], ["Mg", 0.0188, 0.4411, 0.6979], ["Ta", 0.0695, 0.1963, 0.8347], ["O", 0.7914, 0.2427, 0.0777], ["Mg", 0.0975, 0.6942, 0.8463], ["O", 0.6275, 0.0156, 0.9112], ["Mg", 0.6407, 0.0648, 0.3155], ["O", 0.6037, 0.4259, 0.4821], ["O", 0.322, 0.0897, 0.1844], ["O", 0.9973, 0.2095, 0.652], ["Mg", 0.8699, 0.5737, 0.1985], ["Ta", 0.5767, 0.7109, 0.714], ["O", 0.2072, 0.291, 0.1788], ["Mg", 0.6265, 0.2082, 0.0486], ["O", 0.5657, 0.1863, 0.411], ["N", 0.2476, 0.2484, 0.5665], ["Ta", 0.4594, 0.4568, 0.0195], ["O", 0.9841, 0.1538, 0.2095], ["O", 0.7321, 0.6649, 0.7536], ["O", 0.0368, 0.2903, 0.4147], ["O", 0.8345, 0.5804, 0.0216], ["Ta", 0.0023, 0.8572, 0.0939], ["O", 0.3536, 0.5904, 0.9563], ["O", 0.8809, 0.7366, 0.5346], ["O", 0.7066, 0.4026, 0.7287], ["Mg", 0.4264, 0.9047, 0.5122], ["Ta", 0.878, 0.2933, 0.21], ["Mg", 0.6996, 0.6528, 0.9418], ["N", 0.6631, 0.1003, 0.6618], ["N", 0.1067, 0.1515, 0.001], ["O", 0.3676, 0.3116, 0.3836], ["Ta", 0.1111, 0.174, 0.5233], ["O", 0.0047, 0.7984, 0.9463], ["N", 0.2657, 0.8416, 0.5738], ["N", 0.0877, 0.9989, 0.5674], ["O", 0.8763, 0.4483, 0.579], ["Ta", 0.5811, 0.919, 0.062]]}, "structure_after_r2scan": {"lattice_angstrom": [[11.291, 0.163, -0.259], [0.163, 11.404, 0.334], [-0.259, 0.334, 11.127]], "sites_fractional": [["Ta", 0.6099, 0.7565, 0.3483], ["O", 0.6143, 0.0562, 0.1276], ["O", 0.8403, 0.0345, 0.5068], ["Ta", 0.9164, 0.7576, 0.3795], ["Mg", 0.2204, 0.4157, 0.451], ["Ta", 0.1715, 0.9116, 0.6881], ["O", 0.4014, 0.0919, 0.8236], ["Mg", 0.9003, 0.0674, 0.3469], ["Mg", 0.3917, 0.2542, 0.2257], ["O", 0.1012, 0.7588, 0.4319], ["Mg", 0.6411, 0.3172, 0.3219], ["O", 0.1753, 0.5216, 0.3036], ["Ta", 0.5441, 0.3859, 0.7872], ["Mg", 0.3026, 0.2122, 0.7261], ["Mg", 0.8607, 0.1203, 0.6669], ["Mg", 0.7925, 0.2866, 0.8773], ["O", 0.899, 0.9465, 0.0403], ["Ta", 0.3266, 0.5918, 0.2868], ["Mg", 0.7853, 0.922, 0.9011], ["O", 0.6075, 0.686, 0.5186], ["O", 0.54, 0.3231, 0.1432], ["O", 0.9364, 0.5875, 0.3997], ["N", 0.426, 0.3908, 0.9043], ["Ta", 0.1592, 0.1268, 0.1651], ["O", 0.9702, 0.7152, 0.2018], ["O", 0.5374, 0.7245, 0.8567], ["Mg", 0.286, 0.0003, 0.9071], ["N", 0.5066, 0.6213, 0.3278], ["O", 0.0718, 0.4367, 0.5351], ["N", 0.1678, 0.0703, 0.7662], ["O", 0.21, 0.5764, 0.7291], ["O", 0.6033, 0.5659, 0.0727], ["N", 0.4747, 0.2831, 0.6707], ["Ta", 0.339, 0.9051, 0.1899], ["Ta", 0.5525, 0.1227, 0.7617], ["Ta", 0.4342, 0.2388, 0.4977], ["O", 0.9424, 0.3706, 0.8497], ["O", 0.2618, 0.842, 0.829], ["N", 0.4042, 0.9004, 0.0243], ["O", 0.8974, 0.1422, 0.8443], ["Mg", 0.1674, 0.4406, 0.1526], ["O", 0.965, 0.9118, 0.3174], ["O", 0.3421, 0.9188, 0.366], ["N", 0.522, 0.5431, 0.6785], ["Ta", 0.2619, 0.4747, 0.8633], ["Ta", 0.9707, 0.4856, 0.9687], ["O", 0.3003, 0.7383, 0.2032], ["O", 0.8149, 0.8965, 0.7335], ["Ta", 0.1665, 0.9158, 0.4134], ["O", 0.696, 0.812, 0.0204], ["Mg", 0.3847, 0.7543, 0.9247], ["N", 0.1367, 0.5217, 0.9672], ["O", 0.627, 0.9193, 0.4259], ["Mg", 0.9228, 0.1138, 0.0272], ["N", 0.7594, 0.7259, 0.295], ["O", 0.5275, 0.8598, 0.2207], ["Ta", 0.5051, 0.5396, 0.4939], ["N", 0.6214, 0.2323, 0.8646], ["O", 0.057, 0.8, 0.7096], ["N", 0.3364, 0.5578, 0.4785], ["O", 0.1519, 0.0965, 0.3517], ["N", 0.9837, 0.4004, 0.1225], ["N", 0.804, 0.416, 0.2998], ["Mg", 0.2197, 0.6703, 0.5615], ["N", 0.1623, 0.9308, 0.1888], ["N", 0.1839, 0.3284, 0.8077], ["O", 0.9659, 0.5878, 0.7767], ["O", 0.7615, 0.1768, 0.2907], ["O", 0.439, 0.084, 0.572], ["Mg", 0.8129, 0.5114, 0.7333], ["Ta", 0.7227, 0.9466, 0.5849], ["Mg", 0.8962, 0.7467, 0.6976], ["Ta", 0.9173, 0.4312, 0.4512], ["N", 0.3553, 0.4829, 0.1684], ["O", 0.5658, 0.8626, 0.6432], ["Mg", 0.0578, 0.4495, 0.7072], ["Ta", 0.0746, 0.1902, 0.8286], ["O", 0.8025, 0.2507, 0.0568], ["Mg", 0.1113, 0.6905, 0.8474], ["O", 0.6185, 0.996, 0.891], ["Mg", 0.6267, 0.0614, 0.3064], ["O", 0.558, 0.3842, 0.4641], ["O", 0.3344, 0.0808, 0.1713], ["O", 0.0016, 0.213, 0.6408], ["Mg", 0.8384, 0.5868, 0.1978], ["Ta", 0.5867, 0.6999, 0.7036], ["O", 0.2182, 0.2762, 0.1686], ["Mg", 0.6307, 0.2124, 0.0515], ["O", 0.5217, 0.1832, 0.3596], ["N", 0.2483, 0.2377, 0.5458], ["Ta", 0.4748, 0.4741, 0.0572], ["O", 0.9803, 0.1426, 0.1974], ["O", 0.7432, 0.67, 0.7562], ["O", 0.9845, 0.2733, 0.39], ["O", 0.8514, 0.5931, 0.0125], ["Ta", 0.0225, 0.8479, 0.1164], ["O", 0.3625, 0.5902, 0.9502], ["O", 0.8491, 0.7879, 0.5255], ["O", 0.7021, 0.4399, 0.8365], ["Mg", 0.4329, 0.9248, 0.5264], ["Ta", 0.8813, 0.2945, 0.2105], ["Mg", 0.6914, 0.6538, 0.9548], ["N", 0.6784, 0.0877, 0.6514], ["N", 0.1062, 0.1305, 0.9963], ["O", 0.3467, 0.3285, 0.372], ["Ta", 0.1028, 0.1745, 0.5073], ["O", 0.0763, 0.7833, 0.9852], ["N", 0.2701, 0.8481, 0.5675], ["N", 0.0912, 0.0019, 0.5398], ["O", 0.8288, 0.4333, 0.584], ["Ta", 0.5746, 0.9227, 0.0439]]}, "run_times": ["r²SCAN and HSE06 on the channel's crystal in our DFT code (4 atoms): 11 s on 16 vCPUs (Intel Xeon).", "melt, quench and vibrations of the glass with PET-MAD, 6 runs (111 atoms): 2,278 to 2,385 s each on 4 vCPUs (AMD EPYC).", "r²SCAN relaxation of the glass in our DFT code, 6 runs (111 atoms): 126 to 722 s each on 16 vCPUs (AMD EPYC, Intel Xeon).", "levels of the glass in our DFT code, once with HSE06 and twice with dielectric-dependent PBE0, 6 runs (111 atoms): 217 to 468 s each on 16 vCPUs (AMD EPYC, Intel Xeon).", "melt and quench of the insulator on the channel with PET-MAD, 10 runs (297 atoms): 1,344 to 1,800 s each on 16 vCPUs (AMD EPYC, Intel Xeon).", "r²SCAN relaxation of the stack in our DFT code, 10 runs (387 atoms): 414 to 1,627 s each on 16 vCPUs (AMD EPYC, Intel Xeon)."]}